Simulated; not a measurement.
{"formula": "C24H26N4O14Zn", "space_group": "P-1", "property": "band gap", "method": {"name": "HSE06, without phonons or spin–orbit coupling, but for the values that name the coupling", "program": "dft", "known_error": ""}, "notes": ["Coordinates of k are in the reciprocal axes of the conventional cell."], "values": {"band_gap_eV": 2.99, "gap_type": "indirect, but nearly direct", "valence_top_at": "zone-boundary point k = (0, 0.5, 0)", "conduction_bottom_at": "zone-boundary point k = (0.5, 0, −0.5)", "least_direct_gap_eV": 3.0, "least_direct_gap_at": "zone-boundary point k = (0, 0.5, 0)", "band_gap_with_spin_orbit_eV": 2.99}, "structure": {"cell": {"a": 6.929, "b": 6.658, "c": 15.133, "alpha": 98.99, "beta": 91.06, "gamma": 113.67}, "sites": [["N", "2i", 0.1062, 0.2859, 0.8546], ["N", "2i", 0.488, 0.7603, 0.5202], ["H", "2i", 0.0866, 0.7036, 0.5102], ["H", "2i", 0.1363, 0.3154, 0.361], ["H", "2i", 0.1724, 0.8064, 0.3411], ["H", "2i", 0.2045, 0.7708, 0.1742], ["H", "2i", 0.179, 0.2371, 0.6026], ["H", "2i", 0.2491, 0.5567, 0.0011], ["H", "2i", 0.3052, 0.8093, 0.036], ["H", "2i", 0.3003, 0.2071, 0.1155], ["H", "2i", 0.4006, 0.8351, 0.8222], ["H", "2i", 0.4277, 0.1938, 0.0272], ["H", "2i", 0.4207, 0.3458, 0.8786], ["H", "2i", 0.3841, 0.1825, 0.3063], ["H", "2i", 0.4828, 0.3296, 0.7154], ["Zn", "1a", 0, 0, 0], ["C", "2i", 0.013, 0.2359, 0.185], ["C", "2i", 0.0371, 0.7739, 0.2953], ["C", "2i", 0.0291, 0.7181, 0.6502], ["C", "2i", 0.0602, 0.7558, 0.2044], ["C", "2i", 0.1194, 0.7583, 0.7378], ["C", "2i", 0.1512, 0.7262, 0.5785], ["C", "2i", 0.1575, 0.2523, 0.6736], ["C", "2i", 0.2986, 0.3166, 0.8264], ["C", "2i", 0.3324, 0.8013, 0.7536], ["C", "2i", 0.3267, 0.3014, 0.736], ["C", "2i", 0.3615, 0.7621, 0.5958], ["C", "2i", 0.4541, 0.7972, 0.6823], ["O", "2i", 0.0883, 0.8478, 0.8918], ["O", "2i", 0.0793, 0.2964, 0.9412], ["O", "2i", 0.2093, 0.308, 0.2022], ["O", "2i", 0.3078, 0.1077, 0.0602], ["O", "2i", 0.3638, 0.6978, 0.0304], ["O", "2i", 0.3338, 0.2321, 0.4652], ["O", "2i", 0.4114, 0.7507, 0.4449]], "relaxed_in": "r²SCAN+rVV10", "starting_structure": "a measured one from the Crystallography Open Database"}, "ground_state": {"method": "r²SCAN+rVV10", "program": "dft", "energy_above_hull_meV_per_atom": 317, "band_gap_eV": 1.97, "magnetic_order": "none"}, "notes_on_the_results": {"notes": ["Spin–orbit coupling doesn't change the gap in r²SCAN on this structure, and so is taken not to change HSE06's.", "The remaining notes are on the crystal's structure and ground state.", "Its volume ends 8% smaller and its cell's b ends 8% shorter than in the measured structure from which it began. The calculation leaves out thermal and zero-point expansion."]}, "run_times": {"this_property": ["HSE06 single point with band energies (69 atoms, 18 k-points, bands at 6 k-points): 65 s on 32 vCPUs (Intel Xeon).", "r²SCAN single point, 2 runs (69 atoms): 18 s (60 k-points) and 29 s (18 k-points) on 16 vCPUs.", "r²SCAN single point with band energies, 2 runs (69 atoms, 18 k-points): 24 s (bands at 22 k-points) and 40 s (bands at 54 k-points) on 16 vCPUs (Intel Xeon).", "r²SCAN+SOC single point with band energies (69 atoms, 18 k-points, with a search for the band edges over many further k-points): 77 s on 16 vCPUs (Intel Xeon).", "Together these used 85 vCPU-minutes.", "Of these, the runs added for a study of the band edges with spin–orbit coupling (methods run: r²SCAN, r²SCAN+SOC) used 50 vCPU-minutes.", "A calculation may also rest on runs that weren't added for it."]}}